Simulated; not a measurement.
{"formula": "Sr4Sb2N", "space_group": "I4/mmm", "property": "Mössbauer parameters", "of": {"nucleus": "121Sb"}, "method": {"name": "r²SCAN+rVV10", "program": "dft", "known_error": "In our tests its isomer shifts missed 16 measured ones by 0.5 mm/s on average, and its quadrupole couplings missed 83 measured ones of various elements, three of them Sb's, by 10% in the median."}, "notes": ["The parameters are for atoms at rest. Velocities are for the γ ray of 37.13 keV. The coupling is eQVzz, for the ground level's tabulated quadrupole moment Q of −543 mb (Stone, IAEA, INDC(NDS)-0833, 2021).", "The hyperfine field rests on the calculated magnetic order, leaves out its orbital and dipolar parts, and isn't given as a value. At Sb in Pd₂MnSb it was 15% too large (Phys. Rev. C 13, OSTI 7362589).", "The isomer shift is against InSb, from the density at the nucleus by a straight line that is fitted to the measured shifts of 16 sites. In our tests that line put InSb itself at +0.47 mm/s, and not at zero. How well it ranks similar crystals hasn't been tested.", "Spin–orbit coupling is left out, which can move the gradients at and beside Sb. In our tests it moved some heavy elements' by next to nothing, and Bi's in Bi₂Se₃ by over half.", "The gradients are those of the magnetic state, whose order, uneven filling of the orbitals or slight distortion can give a site a gradient or an asymmetry that the structure's symmetry forbids."], "caution": "The crystal's structure or ground state is in some doubt; see the notes after the results.", "structure": {"cell": {"a": 5.039, "c": 17.026}, "sites": [["Sr", "4c", 0, 0.5, 0], ["Sr", "4e", 0, 0, 0.1642], ["Sb", "4e", 0, 0, 0.3616], ["N", "2a", 0, 0, 0]], "relaxed_in": "r²SCAN+rVV10", "starting_structure": "a calculated one from the Alexandria database"}, "values": {"sites": {"Sb": {"isomer_shift_mm_per_s": 1.26, "quadrupole_coupling_mm_per_s": 0.74, "Vzz_1e21_V_per_m2": -1.68, "asymmetry": 0, "Vzz_axis": "along c (towards a neighbouring Sr)", "contact_hyperfine_field_T": null}}}, "ground_state": {"method": "r²SCAN+rVV10", "program": "dft", "energy_above_hull_meV_per_atom": 60, "magnetic_order": "ferromagnetic", "kind_of_order_is_decided_in_this_method": false}, "notes_on_the_results": {"notes": ["At Sb the calculation gives a contact hyperfine field of zero.", "By Löwdin's projections, Sb's valence shell holds 1.47 s and 3.94 p electrons, of which the p orbital along the axis of Vzz holds 1.32 electrons, and the two across it 1.31 each on average. These counts move charge from anions to cations, so they compare only between sites with like neighbours, and to about 0.03 electron. In our tests an imbalance of under 0.2 electron followed the gradient poorly. In a few test crystals an s electron was worth about −19 mm/s of shift, and a p electron +1.", "The remaining notes are on the crystal's structure and ground state.", "The magnetic order is undecided, since the lowest states are too close to rank with confidence. DFT often gives a metal weak moments that the real one lacks, so this one's may not be real."]}, "run_times": {"this_property": ["r²SCAN+rVV10 single point with electric field gradients, 2 runs (7 atoms, spin-polarised): 29 s (972 k-points) and 56 s (1,944 k-points) on 16 vCPUs.", "r²SCAN+rVV10 single point (7 atoms, 392 k-points, spin-polarised): 18 s on 16 vCPUs (AMD EPYC).", "Together these used 27 vCPU-minutes."]}}